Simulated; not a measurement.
{"formula": "CaTa2O(P4O13)(P2O7)", "space_group": "C2/m", "property": "point defect", "of": {"defect": "Gd on Ca's site"}, "method": {"name": "HSE06 supercell at one k-point, with the atoms held where r²SCAN left them after a search in PBEsol, and corrected for its size, with the 4f electrons of Gd held in the core, as many as Gd³⁺ has", "program": "VASP 6.6.1, with our DFT code for the band gap and the permittivities, and pydefect 0.10.1 for the correction", "known_error": "This sort of defect wasn't checked systematically, but donors' levels deeper than 0.1 eV were 0.3 eV from measured ones on average, and anion vacancies' 0.5 eV; any level at which the 4f shell of Gd gains or loses an electron is missing, and so is any charge that needs one."}, "notes": ["Charges from +1 to −1 were calculated, in a supercell of 120 atoms whose images lie 10.6 Å apart. There, at one mean-value k-point, away from Γ, VASP relaxed ten defect structures with PBEsol, and then, with r²SCAN, the best at each charge that the defect held. A relaxation stops, often at its first step in the second functional, once it is predicted to gain under 4 meV more in the first or 8 meV in the second, and that gain is counted. One that runs out of steps may have up to 50 meV left. The size correction (after Kumagai and Oba) uses a static permittivity of 6.7 to 7.9 by axis.", "Only the nearest neighbours are listed, so longer bonds may be left out.", "In such a compound of Ta, HSE06's gap may be too wide as well as too narrow, and the levels' depths err with it.", "The remaining notes are on the crystal's structure and ground state.", "In a wide-gap oxide of Ti, V, Nb, Ta, Mo or W, the gap in r²SCAN is typically 0 to 15% below the measured edge of absorption, by our tests."], "caution": "Some of these results are doubtful; see the notes after them.", "structure": {"cell": {"a": 13.312, "b": 10.642, "c": 12.413, "beta": 96.08}, "sites": [["Ca", "4i", 0.2248, 0, 0.6334], ["Ta", "4g", 0, 0.2444, 0], ["Ta", "4i", 0.2867, 0, 0.3209], ["P", "4i", 0.1403, 0, 0.9088], ["P", "4i", 0.3434, 0, 0.043], ["P", "8j", 0.0597, 0.2644, 0.6027], ["P", "8j", 0.1108, 0.2399, 0.267], ["O", "4h", 0, 0.3321, 0.5], ["O", "4i", 0.1265, 0, 0.7896], ["O", "4i", 0.2595, 0, 0.9428], ["O", "4i", 0.2779, 0, 0.4601], ["O", "4i", 0.2974, 0, 0.1463], ["O", "8j", 0.0245, 0.1956, 0.3385], ["O", "8j", 0.0573, 0.2386, 0.1497], ["O", "8j", 0.0943, 0.3815, 0.9722], ["O", "8j", 0.0988, 0.1161, 0.9647], ["O", "8j", 0.1014, 0.3701, 0.6764], ["O", "8j", 0.1306, 0.1702, 0.5689], ["O", "8j", 0.1518, 0.364, 0.2991], ["O", "8j", 0.185, 0.1312, 0.2774]], "relaxed_in": "r²SCAN", "starting_structure": "a guess, made by putting other elements into another crystal's structure, and relaxing or resizing it with learned potentials"}, "values": {"host_band_gap_eV": 4.82, "stable_charges": [1, 0], "further_charges_may_be_stable": true, "transition_levels": [{"charges": "+1/0", "above_valence_band_eV": null, "below_conduction_band_eV": null}]}, "ground_state": {"method": "r²SCAN", "program": "our DFT code", "energy_above_hull_meV_per_atom": 0, "magnetic_order": "none"}, "notes_on_the_results": {"notes": ["VASP then ran HSE06 on two of the defect's structures and on the perfect cell, with the atoms held. Those are the states that were stable in r²SCAN or might become so, and the hybrid hasn't tested any other charge. The valence-band top is the perfect cell's highest level, moved by r²SCAN's step from its k-point to the true top, and the gap of 4.8 eV is HSE06's by our DFT code. These values leave out spin–orbit coupling, which narrows the ground state's gap by 0.04 eV.", "As the Fermi level rises through the gap, the defect's charge goes from +1 to 0. (+1/0) isn't settled: at a charge of 0, the study in r²SCAN, with self-interaction taken out, traps its electron, and the hybrid binds it less than that study does, and by under 0.6 eV if at all, on a structure from that study. It isn't known whether the defect can turn negative.", "Counting from the valence-band top, the study from r²SCAN's energies, in the same gap, has (+1/0) at 3.83 eV. That study's energy at a charge of 0 isn't plain r²SCAN's, whose self-interaction tends to spread a carrier. The trapped electron's energy is taken from its orbital, as calculated in the same structure without that carrier.", "At a charge of +1, it has 6 O at 2.24 to 2.39 Å, where Ca had 6 O at 2.28 to 2.45 Å.", "With self-interaction taken out, the study in r²SCAN traps an electron 0.99 eV from the conduction-band bottom, at a charge of 0. Methods can differ by half an eV or more on such a carrier, even on one structure.", "The 4f electrons of Gd are held in the core, so any band edge, level or trapping that they would bring is left out. At a charge of −1 the extra electrons spread widely from each of the search's usual starting structures that settled in PBEsol, whose conduction band lies too low. So four distorted starting structures were relaxed again at a k-point where that band lies 0.33 eV higher. None gave a settled structure with those electrons localised in the gap. A DX centre isn't ruled out.", "These further numbers aren't settled. A state at a charge of 0 isn't counted, since a carrier is bound less than in r²SCAN with its self-interaction taken out. If it is counted, then by HSE06's own states, at +1 and 0, (+1/0) lies 0.34 eV below the conduction-band bottom. The energy of so spread an electron depends on the cell. At its one k-point, the perfect crystal's lowest empty level lies 0.08 eV above the conduction-band bottom, and the electron gains up to 0.07 eV by exchange with itself.", "No starting structure put a second electron into the first one's distortion, so a state with two may lie lower than any here, which would deepen its level or add one."]}, "run_times": {"this_property": ["Our DFT code, r²SCAN single point (60 atoms, 16 k-points): 8 s on 16 vCPUs (AMD EPYC).", "Our DFT code, HSE06 single point with band energies (60 atoms, 9 k-points, bands at 1 k-point): 4.2 min on 32 vCPUs (Intel Xeon).", "Our DFT code, r²SCAN single point with band energies (60 atoms, 30 k-points, bands at 4 k-points): 17 s on 16 vCPUs (AMD EPYC).", "Our DFT code, r²SCAN DFPT Γ-point phonons, permittivity and Born charges with their ground state (60 atoms, 16 k-points, further k-points of its own for the field's response): 7.6 min on 16 vCPUs (Intel Xeon).", "pydefect, finite-size charge corrections, 14 runs: 2 to 4 s each on 4 vCPUs, summing to 32 s.", "Its runs, timed or not, include those on the perfect crystal, and the semilocal search for the defect's structures."]}}